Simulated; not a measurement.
{"formula": "ScGa3N4", "space_group": "Cm", "property": "surface energy and band edges", "of": {"face": "(0 0 1)", "terminations": ["Ga, with N at 1.07 Å beneath it as cut", "Ga, with N at 0.57 Å beneath it as cut"]}, "method": {"name": "r²SCAN on a slab, with HSE06 for the band edges that are marked so", "program": "dft", "known_error": "We haven't tested such a face's values against measurement."}, "notes": ["The surface stress is rough: in our test on one face of a metal, it went from 0.8 to 1.9 N/m with the mesh and the thickness.", "The cut breaks 15.4 Ga–N (1.93 to 2.00 Å) bonds per nm², for the two new faces together.", "The slab's two sides differ, so its energy and stress are their means, and any pair of numbers is in the order of the terminations.", "The slab is bare and stoichiometric. A learned potential (PET-OMat) chose its cut and starting positions, from which r²SCAN relaxed it, with its middle held. A reconstruction may have been missed.", "The remaining notes are on the crystal's structure and ground state.", "The gap in r²SCAN is typically 20 to 30% too narrow, by our tests."], "caution": "Some of these results are doubtful; see the notes after them.", "values": {"mean_surface_energy_J_per_m2": 2.37, "ionisation_energy_eV": null, "electron_affinity_eV": null, "mean_tensile_surface_stress_averaged_over_directions_N_per_m": -0.3, "outer_atoms_move_out_from_slab_middle_A": [{"Ga": -0.32}, {"Ga": -0.38}]}, "structure": {"cell": {"a": 11.922, "b": 3.263, "c": 5.664, "beta": 118.33}, "sites": [["Sc", "2a", 0, 0, 0], ["Ga", "2a", 0.2433, 0, 0.9038], ["Ga", "2a", 0.4974, 0, 0.4916], ["Ga", "2a", 0.7493, 0, 0.4161], ["N", "2a", 0.057, 0, 0.7067], ["N", "2a", 0.3067, 0, 0.3015], ["N", "2a", 0.5645, 0, 0.242], ["N", "2a", 0.8014, 0, 0.8011]], "relaxed_in": "r²SCAN", "starting_structure": "an ordered model of a disordered alloy, made by putting other elements into a structure from the Materials Project or the Crystallography Open Database and relaxing it with the learned potential PET-OMat", "slab": {"atoms": 40, "thickness_A": 24.9, "surface_cell": {"a": 3.26, "b": 6.18, "gamma": 74.7}}}, "ground_state": {"method": "r²SCAN", "program": "dft", "energy_above_hull_meV_per_atom": 135, "magnetic_order": "none"}, "notes_on_the_results": {"notes": ["Once relaxed, the slab seems to have an electric field inside, which tilts its levels from one face to the other. So its levels are unreliable, and aren't given as values.", "Relaxing forms new Ga–N bonds of 2.02 Å in place of severed ones.", "It moves Ga atoms by up to 1.1 Å, so the values are of a face that has rearranged, and may no longer end as it was cut.", "The slab has no gap, because its faces have states of their own or charge passes between them. Moments or a larger reconstruction could open a gap and lower the energy.", "The surface stress isn't converged with thickness: a thinner slab gives -0.5 N/m.", "Another cut of this face, which the learned potential puts about as low or lower, wasn't calculated to the end or failed a check."]}, "run_times": {"this_property": ["The learned potential PET-OMat, first guess at the structure, which DFT may not use (8 atoms): 10 s on 4 vCPUs (AMD EPYC).", "The learned potential PET-OMat, screening and relaxations of candidate slabs, 4 runs (at most 128 atoms): from 34 s (1 face) to 4.7 min (14 faces) on 16 vCPUs, summing to 7.3 min.", "r²SCAN relaxation in a fixed cell, 7 runs (cell with vacuum): from 14 s (24 atoms, 15 k-points, 4 steps) to 93 s (40 atoms, 72 k-points, 5 steps) on 16 vCPUs (AMD EPYC), summing to 4.2 min.", "r²SCAN single point, 16 runs: from 14 s (32 atoms, 16 k-points, cell with vacuum) to 2.5 min (40 atoms, 153 k-points, cell with vacuum) on 16 vCPUs (AMD EPYC), summing to 14 min.", "r²SCAN single point, 6 runs: from 10 s (8 atoms, 140 k-points) to 46 s (24 atoms, 28 k-points, cell with vacuum) on 4 vCPUs (AMD EPYC), summing to 1.7 min.", "r²SCAN single point with band energies, 2 runs (cell with vacuum): 51 s (48 atoms, 16 k-points, bands at 20 k-points) and 1.8 min (88 atoms, 8 k-points, bands at 22 k-points) on 16 vCPUs (AMD EPYC).", "r²SCAN single point with band energies, 2 runs (8 atoms, bands at 1 k-point): 7 s (108 k-points) and 7 s (80 k-points) on 4 vCPUs (AMD EPYC).", "HSE06 single point with band energies (8 atoms, 108 k-points, bands at 1 k-point): 16 s on 16 vCPUs (Intel Xeon).", "HSE06 single point, 3 runs (cell with vacuum): from 4.4 min (32 atoms, 4 k-points) to 14 min (56 atoms, 6 k-points) on 16 vCPUs (AMD EPYC), summing to 25 min.", "Together these used 15 vCPU-hours.", "These runs were for 5 cuts of its faces together."]}}